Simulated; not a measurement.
{"formula": "NdCoSi2", "space_group": "Cmcm", "property": "orbital make-up of the electronic states", "method": {"name": "r²SCAN, with Löwdin's projections of the states", "program": "our DFT code", "known_error": "In our tests on 61 crystals, our DFT code and VASP agreed within 0.05 eV on a centre and 1 point on a share nine times in ten, but another choice of orbitals often changes a share by 10 to 60% of itself, and typically moves a centre by 0.1 eV, or by 0.3 for an early metal's d and 0.7 for a metal's p."}, "notes": ["Our DFT code projects the states on free atoms' orbitals, made orthogonal by Löwdin's method, and our own script averages over energy, so counts and shares are approximate.", "A shell's centre is the mean energy of the middle 80% of its filled states, over all its element's atoms, and its marks are the means around their 10% and 90% points. Its count includes its share of the bonds, so a formally empty shell has one too.", "Energies are from the Fermi level, and states are counted down to −12 eV, or −17 for Nd 5d and Si 3p. A shell may have gaps between its marks, so its centre is a mean and needn't be a level. Weight in a distant band can pull a mark far out, and the centre too.", "Densities of states are of both spins, and are converged to about 5%, except beside narrow peaks and in dips. Those at the Fermi level are averaged over about 0.1 eV, so beside a steep edge they take in its tail.", "The rest of the states lies in shells that aren't named, such as most elements' outer s, or in no orbital, as between the atoms. Most metals' empty p shells aren't projected on, so their neighbours' counts and shares take in part of that weight.", "The d shell of Nd is wide enough to take in part of the neighbours' states, so its weight in the filled states and at the Fermi level can be too high.", "The remaining notes are on the crystal's structure and ground state.", "Nd is calculated as trivalent, with its 4f electrons held in the core, so their moment and levels are left out. Its PAW file is pslibrary's, regenerated with an added f projector that was set by agreement with VASP."], "values": {"filled_shells": {"Nd 5d": {"electrons_per_atom": 2.4, "centre_eV": -2.71, "lower_mark_eV": -7.9, "upper_mark_eV": -0.4}, "Co 3d": {"electrons_per_atom": 8.0, "centre_eV": -1.58, "lower_mark_eV": -3.4, "upper_mark_eV": -0.5}, "Si 3p": {"electrons_per_atom": 2.8, "centre_eV": -3.22, "lower_mark_eV": -6.8, "upper_mark_eV": -0.9}}, "states_at_the_fermi_level_per_eV_per_atom": 0.47, "mean_states_per_eV_per_atom_in_ranges_from_the_fermi_level": {"−1.5 to 0 eV": 1.09, "−0.3 to 0 eV": 0.59, "0 to 0.3 eV": 0.44, "0 to 1.5 eV": 0.33}, "shares_at_the_fermi_level_percent": {"Co 3d": 42, "Nd 5d": 27, "Si 3p": 23, "the rest": 9}, "states_at_the_fermi_level_per_eV_per_atom_of_its_element": {"Nd 5d": 0.5, "Co 3d": 0.78, "Si 3p": 0.21}}, "structure": {"cell": {"a": 4.154, "b": 16.311, "c": 4.044}, "sites": [["Nd", "4c", 0, 0.1079, 0.25], ["Co", "4c", 0, 0.3183, 0.25], ["Si", "4c", 0, 0.4559, 0.25], ["Si", "4c", 0, 0.75, 0.25]], "relaxed_in": "r²SCAN", "starting_structure": "a calculated one from the Materials Project"}, "ground_state": {"method": "r²SCAN", "program": "our DFT code", "energy_above_hull_meV_per_atom": 0, "magnetic_order_without_4f_moments": "none"}, "notes_on_the_results": {"notes": ["Within 1.5 eV of the Fermi level the density of states, per eV and atom and averaged over about 0.1 eV, is highest (1.79) at −1.15 eV. It stays above half of that from −1.63 to −0.38 eV, which reaches beyond those 1.5 eV. Within 1.5 eV of the Fermi level it is lowest (0.20) at +1.40 eV."]}, "run_times": {"this_property": ["Our DFT code, r²SCAN single point with density of states (8 atoms, 9×9×9 k-mesh, 16×16×16 k-mesh for the density of states): 31 s on 16 vCPUs (AMD EPYC)."]}}